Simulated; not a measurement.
{"formula": "Ca5Ag4", "space_group": "C2/m", "property": "Bader charges", "method": {"name": "r²SCAN, with Bader's analysis of the density", "program": "our DFT code", "known_error": "In our tests on over 100 crystals, our DFT code's and VASP's mean charges of an element differed by 0.01 e in the median, and by about 0.3 e at most, in perchlorates, where our DFT code's match a calculation with all the electrons."}, "notes": ["Sites are numbered by element in the order of the structure's list, and are given only where an element's atoms differ by 0.05 e or more.", "A Bader charge is not an oxidation state: in a salt it's usually smaller, and in an alloy it also counts how the atoms share the space.", "Our own script averages the atoms' charges, and gives any maximum of the density on a bond between two like atoms of a non-metal or metalloid to those atoms.", "Electrons between the atoms, as in an electride, count as an atom's unless the density has a maximum there."], "structure": {"cell": {"a": 11.35, "b": 4.143, "c": 11.481, "beta": 106.83}, "sites": [["Ca", "2a", 0, 0, 0], ["Ca", "4i", 0.111, 0, 0.3947], ["Ca", "4i", 0.2299, 0, 0.8132], ["Ag", "4i", 0.3947, 0, 0.3957], ["Ag", "4i", 0.481, 0, 0.1888]], "relaxed_in": "r²SCAN", "starting_structure": "a calculated one from the Alexandria database"}, "values": {"mean_charges_e": {"Ca": 1.29, "Ag": -1.62}, "charges_of_unlike_sites_e": {"Ca1": 1.2, "Ca2": 1.36, "Ca3": 1.28, "Ag1": -1.37, "Ag2": -1.86}, "mean_basin_volumes_Å3": {"Ca": 17.8, "Ag": 42.3}}, "ground_state": {"method": "r²SCAN", "program": "our DFT code", "energy_above_hull_meV_per_atom": 29, "magnetic_order": "none"}, "notes_on_the_results": {"notes": ["The remaining notes are on the crystal's structure and ground state.", "Another structure of this formula, one built by analogy with a form of Ca₅Au₄, in space group P2_1/c, lies 17 meV per atom below the crystal."]}, "run_times": {"this_property": ["Our DFT code, r²SCAN single point with Bader charges (9 atoms, 400 k-points): 15 s on 16 vCPUs (AMD EPYC)."]}}